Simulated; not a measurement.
{"formula": "Hf5ZrZn4", "space_group": "P4/mmm", "property": "relaxed structure and formation energy", "method": {"name": "r²SCAN", "program": "dft", "known_error": "On alloys and other crystals with few anions or none in our tests, it missed measured formation enthalpies by 0.05 eV per atom and volumes by 1.5% on average. Its competing phases and elements may have used any of our builds. Put on one zero, their energies agreed within 0.13 meV per atom in nine of ten, but about one magnetic run in fifty ended in another state."}, "notes": ["A learned potential took the relaxation's first steps, and DFT finished it. No distortion of lower symmetry was looked for, except any that an order of spins or orbitals brings, so the crystal may be unstable against one.", "The values with spin–orbit coupling rest on a further run, with no atom moved. All the others leave it out.", "The hull is built from a list of measured and predicted phases of these elements, in the same method. Most of those were relaxed by a learned potential and then loosely by DFT, which in a few left the potential's cell as it was.", "In our tests the cohesive energies of 22 transition metals missed by 0.4 eV per atom on average, and a compound carries its elements' errors in proportion.", "The states at the Fermi level are averaged over about 0.1 eV.", "A label such as Hf1 counts that element's sites, in the structure's order.", "The formation energy is relative to hcp Hf, ω-Zr (lower in r²SCAN than its usual form) and hcp Zn.", "Our list of phases has no other structure of this formula, so none was compared."], "structure": {"cell": {"a": 3.26, "c": 17.644}, "sites": [["Hf", "1a", 0, 0, 0], ["Hf", "2g", 0, 0, 0.1879], ["Hf", "2g", 0, 0, 0.379], ["Zr", "1d", 0.5, 0.5, 0.5], ["Zn", "2h", 0.5, 0.5, 0.0937], ["Zn", "2h", 0.5, 0.5, 0.2821]], "relaxed_in": "r²SCAN", "before_relaxation": {"source": "a calculated one from the Alexandria database", "space_group": "P4/mmm", "cell": {"a": 3.286, "c": 17.665}, "sites": [["Hf", "1a", 0, 0, 0], ["Hf", "2g", 0, 0, 0.1884], ["Hf", "2g", 0, 0, 0.3806], ["Zr", "1d", 0.5, 0.5, 0.5], ["Zn", "2h", 0.5, 0.5, 0.0939], ["Zn", "2h", 0.5, 0.5, 0.283]]}}, "values": {"formation_energy_eV_per_atom": -0.184, "energy_above_hull_meV_per_atom": 56, "cohesive_energy_eV_per_atom": 4.52, "band_gap_eV": 0.0, "states_at_fermi_level_per_eV_per_atom": 0.47, "unenhanced_sommerfeld_coefficient_mJ_per_K2_per_mol_of_atoms": 1.12, "density_g_per_cm3": 11.02, "volume_Å3_per_atom": 18.75, "magnetic_order": "none", "formation_energy_with_spin_orbit_eV_per_atom": -0.185, "band_gap_with_spin_orbit_eV": 0.0, "states_at_fermi_level_with_spin_orbit_per_eV_per_atom": 0.49, "dimensions_of_bonding": 3, "is_polar": false, "nearest_neighbours_Å": {"Hf–Zn": 2.84, "Hf–Zr": 3.14}, "neighbours": {"Hf1": "8 Zn at 2.84 Å and 6 Hf (4 at 3.26 and 2 at 3.31 Å)", "Hf2": "8 Zn at 2.84 Å and 6 Hf (4 at 3.26, 1 at 3.31 and 1 at 3.37 Å)", "Hf3": "4 Zn at 2.87 Å, 4 Zr at 3.14 Å and 5 Hf (4 at 3.26 and 1 at 3.37 Å)", "Zr": "8 Hf at 3.14 Å and 4 Zr at 3.26 Å [cuboctahedron]", "Zn1": "8 Hf at 2.84 Å and 6 Zn (4 at 3.26, 1 at 3.31 and 1 at 3.32 Å)", "Zn2": "8 Hf (4 at 2.84 and 4 at 2.87 Å) and 5 Zn (4 at 3.26 and 1 at 3.32 Å)"}, "shortest_distances_of_other_pairs_Å": {"Zr–Zn": 3.85}, "lowest_mixture_of_other_formulas": [{"formula": "Hf2Zn", "space_group": "I4/mmm", "share_of_atoms": 0.75, "formation_energy_eV_per_atom": -0.202, "structure_is_from": "the Materials Project"}, {"formula": "ZrZn2", "space_group": "Fd-3m", "share_of_atoms": 0.15, "formation_energy_eV_per_atom": -0.374, "structure_is_from": "the Materials Project"}, {"formula": "ZrZn", "space_group": "Pm-3m", "share_of_atoms": 0.1, "formation_energy_eV_per_atom": -0.322, "structure_is_from": "the Materials Project"}], "energy_above_that_mixture_meV_per_atom": 56}, "notes_on_the_results": {"notes": ["No lower state came from starting with parallel spins."]}, "run_times": {"relaxation_and_ground_state": ["The learned potential PET-MAD, first guess at the structure, which DFT may not use (10 atoms): 11 s on 4 vCPUs (AMD EPYC).", "r²SCAN single point, 5 runs (10 atoms): from 24 s (50 k-points, spin-polarised) to 56 s (162 k-points, spin-polarised, light settings) on 4 vCPUs (Intel Xeon), summing to 2.8 min.", "r²SCAN relaxation (10 atoms, 256 k-points, 5 steps): 13 s on 16 vCPUs (Intel Xeon).", "r²SCAN single point with band energies (10 atoms, 288 k-points, bands at 141 k-points): 19 s on 16 vCPUs (Intel Xeon).", "r²SCAN single point with density of states (10 atoms, 98 k-points, 784-point k-mesh for the density of states): 62 s on 4 vCPUs (Intel Xeon).", "r²SCAN+SOC single point with density of states (10 atoms, 98 k-points, 784-point k-mesh for the density of states): 56 s on 16 vCPUs (Intel Xeon).", "Together these used 40 vCPU-minutes."]}}